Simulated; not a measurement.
{"formula": "SrSO4", "space_group": "Pnma", "property": "relaxed structure and formation energy", "method": {"name": "r²SCAN", "program": "dft", "known_error": "On oxides and halides in our tests, it missed measured formation enthalpies by 0.07 eV per atom and volumes by 1% on average. Its competing phases and elements may have used any of our builds. Put on one zero, their energies agreed within 0.13 meV per atom in nine of ten, but about one magnetic run in fifty ended in another state."}, "notes": ["A learned potential took the relaxation's first steps, and DFT finished it. No distortion of lower symmetry was looked for, except any that an order of spins or orbitals brings, so the crystal may be unstable against one.", "The hull is built from a list of measured and predicted phases of these elements, in the same method. Most of those were relaxed by a learned potential and then loosely by DFT, which in a few left the potential's cell as it was.", "A label such as O1 counts that element's sites, in the structure's order.", "A crystal with this formula and space group has been made, but this one began from another, predicted structure, and needn't have the same arrangement of atoms.", "The formation energy is relative to fcc Sr (ferromagnetic in r²SCAN, unlike the real metal; the moments lower that metal by about 8 meV per Sr atom), orthorhombic S₈ and O₂ molecules.", "The relaxed crystal is itself among the listed phases, one from the Materials Project.", "The gap in r²SCAN is typically 20 to 30% too narrow, by our tests."], "caution": "Some of these results are doubtful; see the notes after them.", "structure": {"cell": {"a": 13.974, "b": 5.2, "c": 4.634}, "sites": [["Sr", "4c", 0.0959, 0.25, 0.2171], ["S", "4c", 0.3671, 0.25, 0.1497], ["O", "4c", 0.2705, 0.25, 0.2669], ["O", "4c", 0.3679, 0.25, 0.831], ["O", "8d", 0.0783, 0.5181, 0.7473]], "relaxed_in": "r²SCAN", "before_relaxation": {"source": "a calculated one from the Alexandria database", "space_group": "Pnma", "cell": {"a": 14.119, "b": 5.256, "c": 4.722}, "sites": [["Sr", "4c", 0.0968, 0.25, 0.2159], ["S", "4c", 0.3673, 0.25, 0.1551], ["O", "4c", 0.271, 0.25, 0.2704], ["O", "4c", 0.3679, 0.25, 0.8398], ["O", "8d", 0.0783, 0.5189, 0.7517]]}}, "values": {"formation_energy_eV_per_atom": -2.381, "energy_above_hull_meV_per_atom": 43, "cohesive_energy_eV_per_atom": 5.07, "band_gap_eV": 6.59, "gap_is_direct": false, "least_direct_gap_eV": 6.76, "density_g_per_cm3": 3.62, "volume_Å3_per_atom": 14.03, "magnetic_order": "none", "dimensions_of_bonding": 3, "is_polar": false, "nearest_neighbours_Å": {"S–O": 1.45, "Sr–O": 2.45}, "neighbours": {"Sr": "9 O at 2.45 to 2.84 Å", "S": "4 O (1 at 1.45, 1 at 1.48 and 2 at 1.50 Å)", "O1": "1 S at 1.45 Å and 1 Sr at 2.45 Å", "O2": "1 S at 1.48 Å and 2 Sr at 2.70 Å", "O3": "1 S at 1.50 Å and 3 Sr (1 at 2.60, 1 at 2.72 and 1 at 2.84 Å)"}, "lowest_mixture_of_other_formulas": [{"formula": "SrS2O7", "space_group": "P-1", "share_of_atoms": 0.833, "formation_energy_eV_per_atom": -1.922, "structure_is_by_analogy": true}, {"formula": "SrO", "space_group": "Fm-3m", "share_of_atoms": 0.167, "formation_energy_eV_per_atom": -2.976, "structure_is_from": "the Materials Project"}], "energy_above_that_mixture_meV_per_atom": -283}, "measured": ["Measured: density 3.96 g/cm³ (288 to 298 K).", "Measured: density 3.95 g/cm³ (celestite, given as specific gravity).", "Measured: density 3.972 g/cm³ (celestite, single crystal, 298 K).", "Measured: formation enthalpy -345.3 kcal/mol (celestite, 298 K).", "Measured: formation enthalpy -1453.1 kJ/mol, or -2.5101 eV/atom (298 K).", "Measured: volume 12.78 Å³/atom (diffraction).", "Measured: volume 12.79 Å³/atom (diffraction).", "Measured: volume 12.83 Å³/atom (diffraction)."], "notes_on_the_results": {"notes": ["Through its 9 O, Sr shares edges with 6 Sr and 3 S, and corners with 2 Sr and 3 S. Through its 4 O, S shares edges with 3 Sr, and corners with 3 Sr.", "The crystal lies 43 meV per atom above another structure of this formula, one built by analogy with a form of SrSeO₄, in space group P2_1/c. That structure has a formation energy of −2.424 eV per atom and 13.3 Å³ per atom, and is listed with 24 atoms in its primitive cell. On its own mesh of k-points, that structure's gap is 6.8 eV in r²SCAN.", "No moments survive from a start with parallel spins.", "The band gap is indirect, from the zone-boundary point k = (0, 0.5, 0.5) to Γ. The least direct gap lies at Γ. Here k is in the reciprocal axes of the conventional cell."]}, "run_times": {"relaxation_and_ground_state": ["The learned potential PET-MAD, first guess at the structure, which DFT may not use (24 atoms): 23 s on 4 vCPUs (AMD EPYC).", "r²SCAN single point (24 atoms, 32 k-points, spin-polarised): 25 s on 4 vCPUs (Intel Xeon).", "r²SCAN single point (24 atoms, 120 k-points): 8 s on 16 vCPUs (AMD EPYC).", "r²SCAN relaxation (24 atoms, 32 k-points, 5 steps): 10 s on 16 vCPUs (AMD EPYC).", "r²SCAN single point with band energies (24 atoms, 32 k-points, bands at 59 k-points): 13 s on 16 vCPUs (AMD EPYC).", "r²SCAN single point with band energies, 2 runs (24 atoms, 32 k-points): 14 s (bands at 10 k-points) and 17 s (bands at 18 k-points) on 4 vCPUs (AMD EPYC).", "Together these used 14 vCPU-minutes."]}}